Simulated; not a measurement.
{"property": "how strain changes a point defect's energies", "host": "θ-phase CuAl2", "formula": "CuAl2", "defect": "Co on a site of Cu", "symbol": "Co_Cu", "method": "Plane-wave PAW DFT, in a supercell of 96 sites with 6×6×6 k-points, Methfessel–Paxton smearing of 0.2 eV and the defect's own symmetry, at 0 K and without vibrations, dispersion or spin–orbit coupling. It started on that site and was rattled and relaxed, and no other site was searched. PBEsol relaxed the atoms to 0.005 eV/Å without strain, and to 0.01 at each strain of the series. r²SCAN and RPBE each moved the atoms again, without strain. Each method has its own lattice and elastic constants, and its cutoff's middle is 390 eV in PBEsol, 570 eV in r²SCAN and 390 eV in RPBE. Each relaxed cell was searched for lower electronic states of that symmetry. A strained one starts from the unstrained structure and magnetic order, so another form may come lower under strain. Dipoles come from the stress less the perfect supercell's, averaged over the defect's own symmetry.", "known_error": "On about 4×4×4 k-points the main method (PBEsol, or RPBE in Fe, Co and Ni) missed 63 measured volumes of solutes and vacancies in elemental metals by just over 25% of their mean size on average, with every clear sign right, which narrowly fails a mark that was set beforehand. It was worst in iron and for both vacancies that were checked, whose contractions came out about twice the measured ones. No compound was checked. The series' departures from straight lines depend on the k-mesh, and are unsure.", "definitions": "Strain and stress are positive in tension. The conventional cell's a lies along x and its b in the plane of x and y, and tensors are listed as xx, yy, zz, yz, xz and xy. The elastic dipole is minus the formation energy's slope in the strain, with the atoms' chemical potentials fixed. The relaxation volume is that energy's slope in the pressure, where 1 Å³ is 6.24 meV/GPa. It's the crystal's change of volume at a fixed number of sites. An atom's listed neighbours are only its nearest, and may leave out bonds that are over about a tenth longer. Under biaxial strain the crystal is a film on the named plane with a free face, and under uniaxial stress a bar along the named direction with free sides, both by linear elasticity.", "notes": ["In this host the slopes under biaxial strain or uniaxial stress may depend on the k-mesh. In three of eight repeats on a finer k-mesh in non-cubic metals, a single defect's slope under biaxial strain or uniaxial stress moved by 12 to 17%, while its volume held."], "host_crystal": {"space_group": "I4/mcm", "a_b_c_Å": {"PBEsol": [5.999, 5.999, 4.818], "r²SCAN": [6.0, 6.0, 4.801], "RPBE": [6.107, 6.107, 4.913]}, "volume_per_atom_Å3": {"PBEsol": 14.45, "r²SCAN": 14.4, "RPBE": 15.27}, "bulk_modulus_GPa": {"PBEsol": 109, "r²SCAN": 114, "RPBE": 94}, "elastic_constants_in_PBEsol_GPa": {"C11": 186, "C12": 78, "C13": 65, "C33": 194, "C44": 33, "C66": 54}}, "structure_in_PBEsol": {"point_group_within_0.04_Å": "422", "in_words": "One Co has 2 Cu at 2.44 Å and 8 Al at 2.48 Å, and lies on a site of Cu, which in the perfect crystal has 10 neighbours at a mean 2.53 Å.", "nearest_atoms_Å": ["Co 0.00 0.00 0.00", "Cu 0.00 0.00 2.44", "Cu 0.00 0.00 -2.44", "Al 1.98 -0.92 1.16", "Al 1.98 0.92 -1.16", "Al 0.92 1.98 1.16", "Al -1.98 0.92 1.16", "Al -0.92 -1.98 1.16", "Al 0.92 -1.98 -1.16", "Al -0.92 1.98 -1.16", "Al -1.98 -0.92 -1.16"]}, "Bader_charges_and_volumes_in_PBEsol": "Co -2.84 e and 22.4 Å³; the perfect host's Al +0.90 e and 11.9 Å³; the perfect host's Cu -1.81 e and 19.5 Å³", "elastic_dipole_eV": {"PBEsol": [-2.1, -2.1, -3.3, 0.0, 0.0, 0.0], "r²SCAN": [-2.0, -2.0, -3.6, 0.0, 0.0, 0.0], "RPBE": [-2.0, -2.0, -3.1, 0.0, 0.0, 0.0]}, "relaxation_volume_Å3": {"PBEsol": -3.7, "r²SCAN": -3.6, "RPBE": -4.0}, "slopes_of_the_formation_energy": {"meV_per_%_of_biaxial_strain": {"(0 0 1)": {"PBEsol": 19, "r²SCAN": 14, "RPBE": 19}}, "meV_per_%_of_strain_under_uniaxial_stress": {"[1 0 0]": {"PBEsol": 6, "r²SCAN": 5, "RPBE": 6}}}, "agreement_of_the_methods": "Each of the defect's volumes and slopes has 3 methods. Of the 2 that aren't close to zero, they agree on every sign, and their range is a median 18% of the largest size.", "series_in_PBEsol": {"hydrostatic_pressure": {"volume_change_%": [-1.5, 0.0, 1.5], "pressure_GPa": [1.69, 0.0, -1.58], "defect": {"change_in_formation_energy_meV": [-38, 0, 37], "mean_distance_from_Co_to_its_2_nearest_Cu_Å": [2.429, 2.442, 2.455]}}, "biaxial_strain_on_(0 0 1)": {"strain_%": [-2.0, -1.0, 0.0, 1.0, 2.0], "stress_GPa": [-4.53, -2.26, 0.0, 2.13, 4.16], "volume_change_per_unit_strain": 1.33, "defect": {"change_in_formation_energy_meV": [-48, -22, 0, 16, 26], "mean_distance_from_Co_to_its_2_nearest_Cu_Å": [2.471, 2.457, 2.442, 2.426, 2.409]}}, "uniaxial_stress_along_[1 0 0]": {"strain_%": [-1.0, 0.0, 1.0], "stress_GPa": [-1.43, 0.0, 1.45], "volume_change_per_unit_strain": 0.44, "defect": {"change_in_formation_energy_meV": [-7, 0, 5], "mean_distance_from_Co_to_its_2_nearest_Cu_Å": [2.447, 2.442, 2.437]}}}, "run_times": ["PBEsol relaxation, in the DFT code (96 atoms): 30 s on 32 vCPUs (AMD EPYC).", "PBEsol relaxation and search for lower states of the perfect supercell, in the DFT code (96 atoms): 37 s on 32 vCPUs (AMD EPYC).", "PBEsol relaxation and search for lower states, in the DFT code (96 atoms): 181 s on 32 vCPUs (AMD EPYC).", "PBEsol relaxations and searches for lower states under strain of the perfect supercell, in the DFT code, 3 runs (96 atoms): 70 to 139 s each on 32 vCPUs (AMD EPYC).", "PBEsol relaxations and searches for lower states under strain, in the DFT code, 3 runs (96 atoms): 336 to 582 s each on 32 vCPUs (AMD EPYC).", "r²SCAN relaxation and search for lower states of the perfect supercell, in the DFT code (96 atoms): 87 s on 32 vCPUs (AMD EPYC).", "r²SCAN relaxation and search for lower states, in the DFT code (96 atoms): 488 s on 32 vCPUs (AMD EPYC).", "RPBE relaxation and search for lower states of the perfect supercell, in the DFT code (96 atoms): 33 s on 32 vCPUs (AMD EPYC).", "RPBE relaxation and search for lower states, in the DFT code (96 atoms): 175 s on 32 vCPUs (AMD EPYC)."]}